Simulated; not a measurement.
{"formula": "Ho3Ir3Ga8", "space_group": "Immm", "property": "electric field gradients and quadrupole couplings", "method": {"name": "r²SCAN", "program": "our DFT code", "known_error": "These runs use's own PAW data, which differ from the ground state's."}, "notes": ["The gradients are for atoms at rest. Vzz is the tensor's principal value of largest size. A coupling is the size of eQVzz/h, for the isotope's tabulated quadrupole moment Q (Stone, IAEA, INDC(NDS)-0833, 2021). A site's number counts its element's sites in the structure's order.", "Spin–orbit coupling is left out, which can move the gradients at and beside Ir. In our tests it moved some heavy elements' by next to nothing, and Bi's in Bi₂Se₃ by over half.", "In our tests on five metals of lanthanides with 4f in the core, each relaxed in both codes, our DFT code's and VASP's gradients at atoms other than the lanthanide and Pt differed by up to a quarter, and small ones and their asymmetries by more.", "Any hyperfine field from the 4f moments of Ho is left out.", "The remaining notes are on the crystal's structure and ground state.", "Ho is calculated as trivalent, with its 4f electrons held in the core, so their moment and levels are left out. Its PAW file is pslibrary's, regenerated with an added f projector that was set by agreement with VASP.", "The ground state's values with spin–orbit coupling are our DFT code's without it, plus the changes that VASP finds in r²SCAN, since our DFT code can't add it with our PAW files that hold 4f electrons in the core."], "caution": "Some of these results are doubtful; see the notes after them.", "values": {"sites": {"Ho1": {"Vzz_1e21_V_per_m2": null}, "Ho2": {"Vzz_1e21_V_per_m2": null}, "Ir1": {"Vzz_1e21_V_per_m2": -7.9, "asymmetry": 0.17, "Vzz_axis": "along b", "isotope": "191Ir", "quadrupole_coupling_size_MHz": 156, "highest_NQR_line_MHz": 78.3}, "Ir2": {"Vzz_1e21_V_per_m2": -6.46, "asymmetry": 0.2, "Vzz_axis": "along c", "isotope": "191Ir", "quadrupole_coupling_size_MHz": 127, "highest_NQR_line_MHz": 64.1}, "Ga1": {"Vzz_1e21_V_per_m2": -3.05, "asymmetry": 0.4, "isotope": "69Ga", "quadrupole_coupling_size_MHz": 12.6, "highest_NQR_line_MHz": 6.48}, "Ga2": {"Vzz_1e21_V_per_m2": -6.95, "asymmetry": 0.18, "isotope": "69Ga", "quadrupole_coupling_size_MHz": 28.7, "highest_NQR_line_MHz": 14.4}}}, "structure": {"cell": {"a": 4.157, "b": 9.734, "c": 12.258}, "sites": [["Ho", "2a", 0, 0, 0], ["Ho", "4i", 0, 0, 0.3312], ["Ir", "2d", 0.5, 0, 0.5], ["Ir", "4h", 0, 0.2222, 0.5], ["Ga", "8l", 0, 0.2843, 0.1234], ["Ga", "8l", 0, 0.3707, 0.3296]], "relaxed_in": "r²SCAN", "starting_structure": "a calculated one from the Materials Project"}, "ground_state": {"method": "r²SCAN", "program": "our DFT code", "energy_above_hull_meV_per_atom": 60, "magnetic_order_without_4f_moments": "none"}, "notes_on_the_results": {"notes": ["In 10²¹ V/m², Vzz comes out as −6.18 (asymmetry 0.41) at Ho1 and −10.3 (asymmetry 0.93) at Ho2. That isn't given as a value, since the 4f electrons are frozen as a round shell, which leaves out their own gradient.", "By Löwdin's projections in our DFT code, Ir1's d orbitals hold 8.04 electrons, and dxy + dx²−y² − (dxz + dyz)/2 − dz² is +0.09, with z along the axis of Vzz; Ir2's d orbitals hold 8.07 electrons, and dxy + dx²−y² − (dxz + dyz)/2 − dz² is −0.02, with z along the axis of Vzz. These counts move charge from anions to cations, so they compare only between sites with like neighbours, and to about 0.03 electron. A positive imbalance makes Vzz more positive, but uneven p orbitals, which aren't counted, often outweigh it.", "The gradient at Ir1 and Ir2 is less sure than the known error says.", "At Ga1 and Ga2, a coarser mesh of k-points may change the gradient by up to a quarter, or by 0.04 × 10²¹ V/m² where it is small.", "Where the asymmetry is near 1, Vzz's sign and axis say little."]}, "run_times": {"this_property": ["Our DFT code, r²SCAN single point with electric field gradients (14 atoms, 768 k-points): 1.9 min on 4 vCPUs (Intel Xeon).", "Our DFT code, r²SCAN single point with electric field gradients on a coarser k-mesh as a check (14 atoms, 375 k-points): 85 s on 4 vCPUs (Intel Xeon).", "Our DFT code, r²SCAN single point (14 atoms, 375 k-points): 19 s on 16 vCPUs (AMD EPYC).", "Together these used 18 vCPU-minutes."]}}